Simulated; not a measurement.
{"material": "Tl(0001) on MgB₂(10−11) (aluminium diboride structure)", "family": "metal films on borides", "design": {"metal": "Tl(0001)", "substrate": "MgB2(10-11)"}, "interface": "Tl(0001) on MgB₂(10−11) (aluminium diboride structure)", "metal_structure": "hcp", "model": "A clean film on a clean face, at 0 K. It is strained to a common cell with at least six of its atoms to a layer, and never to a smaller one or a multiple of that, even where the two lattices match, so it usually meets the face at many different sites. The work of adhesion is the work to part them, or twice the metal's surface energy if that is less. The contact angle follows from it by the Young–Dupré equation.", "method": "r²SCAN+rVV10 with PAW at 450 eV, in the DFT code. The learned potential PET-MAD searched for the face's reconstruction and the film's placing, and DFT relaxed the lowest that it found, with the ceramic's lower half held and the film's outer layers rigid. There is no dipole correction. Each material's crystal and surface energy, and an insulator's band edges, were calculated once beforehand, and aren't among this design's timed runs.", "check_against_measurements": {"summary": "The work of adhesion was compared with published wetting, mostly read at second hand (Samsonov 1973, Passerone 2006 and 2007, and others). Nearly all is of liquid drops, whose works were divided by 0.78, the median ratio of the liquids' measured tensions to the calculated surface energies. On 18 pairs, changes were 1.21 J/m² off, against 1.36 for predicting none. All 18 were calculated to wet fully, though 13 were measured at over 90°, perhaps on oxidised faces. Each value is then twice the metal's surface energy, whatever the substrate. With one disputed pair, Cu on TiB₂, the method is no better than predicting no change. The height is unchecked. Those pairs are all on TiB₂, ZrB₂ and HfB₂, so the other borides are unchecked, as are films of Sb, Bi and compounds.", "properties": {"work of adhesion": {"bar": "missed, with an error in a change of 1.21 J/m² where at most 0.45 was allowed, and 55% of signs right where 80% were needed", "least_change_taken_as_resolved": "1.3 J/m²"}}}, "work_of_adhesion_J_per_m2": 0.94, "work_to_part_J_per_m2": 1.24, "work_to_part_before_sides_relax_J_per_m2": 1.46, "work_to_part_by_PET_MAD_J_per_m2": 1.03, "given_back_as_sides_relax_J_per_m2": {"film": 0.09, "ceramic": 0.13}, "contact_angle_degrees": 0, "metal_surface_energy_J_per_m2": 0.47, "ceramic_surface_energy_mean_of_both_faces_J_per_m2": 2.13, "first_layer_above_highest_ceramic_atom_angstrom": 2.44, "first_layer_to_nearest_ceramic_atom": {"Tl–B": {"least_angstrom": 2.49, "mean_angstrom": 2.82, "film_atoms": 8, "film_atoms_near_the_least": 5, "near_means_within_angstrom": 0.35}, "Tl–Mg": {"least_angstrom": 3.08, "mean_angstrom": 3.22, "film_atoms": 8, "film_atoms_near_the_least": 8, "near_means_within_angstrom": 0.35}}, "in_the_top_angstrom_of_a_cell_of_the_bare_face": "2 B and 1 Mg", "area_angstrom2": 80.9, "film_principal_strains": [0.0132, -0.053], "angle_as_laid_between_film_shortest_in_plane_bond_and_face_shortest_repeat_degrees": 9.6, "k_mesh": [3, 3, 1], "crystals": ["MgB₂ is indexed in P6/mmm, with a = 3.067 Å, c = 3.504 Å, as DFT relaxed it. It started from the Crystallography Open Database's entry 1000026, which PET-MAD relaxed first."], "structure_relaxed_by_PET_MAD": {"cell_angstrom": [[-6.677, -5.793, 0.0], [7.293, -5.793, 0.0], [0.0, 0.0, 28.888]], "elements": ["B", "B", "B", "B", "B", "B", "Mg", "Mg", "Mg", "Mg", "Mg", "Mg", "B", "B", "B", "B", "B", "B", "B", "B", "B", "B", "B", "B", "Mg", "Mg", "Mg", "Mg", "Mg", "Mg", "B", "B", "B", "B", "B", "B", "B", "B", "B", "B", "B", "B", "Mg", "Mg", "Mg", "Mg", "Mg", "Mg", "B", "B", "B", "B", "B", "B", "B", "B", "B", "B", "B", "B", "Mg", "Mg", "Mg", "Mg", "Mg", "Mg", "B", "B", "B", "B", "B", "B", "Tl", "Tl", "Tl", "Tl", "Tl", "Tl", "Tl", "Tl", "Tl", "Tl", "Tl", "Tl", "Tl", "Tl", "Tl", "Tl", "Tl", "Tl", "Tl", "Tl", "Tl", "Tl", "Tl", "Tl", "Tl", "Tl", "Tl", "Tl", "Tl", "Tl", "Tl", "Tl"], "positions_angstrom": [[-1.103, -6.115, 5.5], [-0.092, -3.219, 5.5], [2.544, -9.011, 5.5], [-5.759, -6.115, 5.5], [3.554, -6.115, 5.5], [-2.113, -9.011, 5.5], [1.157, -6.903, 5.688], [2.168, -4.006, 5.688], [-2.489, -4.006, 5.688], [-3.5, -6.903, 5.688], [5.814, -6.903, 5.688], [0.147, -9.799, 5.688], [-1.196, -7.706, 5.85], [-0.186, -4.81, 5.85], [-4.842, -4.81, 5.85], [0.825, -1.913, 5.85], [3.461, -7.706, 5.85], [4.471, -4.81, 5.85], [-0.227, -8.044, 7.472], [0.784, -5.148, 7.472], [-3.873, -5.148, 7.472], [1.794, -2.251, 7.472], [4.43, -8.044, 7.472], [5.44, -5.148, 7.472], [-1.602, -5.939, 7.854], [-0.591, -3.043, 7.854], [2.045, -8.835, 7.854], [-6.258, -5.939, 7.854], [3.055, -5.939, 7.854], [-2.612, -8.835, 7.854], [0.703, -6.743, 8.158], [1.713, -3.846, 8.158], [-2.944, -3.846, 8.158], [-3.954, -6.743, 8.158], [5.359, -6.743, 8.158], [-0.308, -9.639, 8.158], [1.715, -7.097, 9.598], [2.727, -4.198, 9.602], [-1.926, -4.202, 9.604], [-2.938, -7.095, 9.606], [-0.916, -1.308, 9.599], [0.708, -9.996, 9.596], [-0.616, -7.906, 9.903], [0.4, -5.012, 9.9], [-4.257, -5.014, 9.899], [1.413, -2.118, 9.899], [4.042, -7.906, 9.9], [5.049, -5.009, 9.9], [-1.959, -5.813, 10.3], [-0.948, -2.919, 10.294], [1.683, -8.715, 10.281], [-6.618, -5.819, 10.285], [2.695, -5.816, 10.287], [-2.969, -8.71, 10.295], [-0.932, -6.176, 11.781], [0.082, -3.283, 11.775], [2.705, -9.068, 11.741], [-5.591, -6.178, 11.757], [3.719, -6.171, 11.743], [-1.946, -9.068, 11.76], [1.375, -6.976, 12.056], [2.392, -4.079, 12.062], [-2.287, -4.063, 12.04], [-3.282, -6.964, 12.058], [6.012, -6.968, 12.042], [0.35, -9.875, 12.04], [-1.002, -7.777, 12.296], [0.0, -4.876, 12.295], [-4.679, -4.864, 12.268], [0.996, -1.971, 12.28], [3.633, -7.767, 12.267], [4.659, -4.878, 12.276], [-1.509, -11.08, 14.752], [-6.682, -14.04, 14.749], [-5.142, -11.212, 14.812], [0.418, -14.131, 14.726], [2.051, -11.142, 14.73], [-3.045, -13.974, 14.749], [3.767, -14.172, 14.819], [-1.209, -17.095, 14.739], [-3.241, -11.297, 17.656], [-1.646, -8.4, 17.706], [-6.735, -11.302, 17.777], [-1.345, -14.204, 17.759], [0.252, -11.306, 17.681], [-4.843, -14.194, 17.62], [2.156, -14.207, 17.811], [3.744, -11.307, 17.808], [-1.304, -10.364, 20.63], [-6.388, -13.26, 20.63], [-4.796, -10.364, 20.63], [0.596, -13.26, 20.63], [2.189, -10.364, 20.63], [-2.896, -13.26, 20.63], [4.089, -13.26, 20.63], [-0.996, -16.156, 20.63], [-2.999, -11.329, 23.388], [-1.406, -8.433, 23.388], [-6.491, -11.329, 23.388], [-1.098, -14.226, 23.388], [0.494, -11.329, 23.388], [-4.591, -14.226, 23.388], [2.394, -14.226, 23.388], [3.986, -11.329, 23.388]]}, "structure_relaxed_by_DFT": {"cell_angstrom": [[-6.677, -5.793, 0.0], [7.293, -5.793, 0.0], [0.0, 0.0, 28.888]], "elements": ["B", "B", "B", "B", "B", "B", "Mg", "Mg", "Mg", "Mg", "Mg", "Mg", "B", "B", "B", "B", "B", "B", "B", "B", "B", "B", "B", "B", "Mg", "Mg", "Mg", "Mg", "Mg", "Mg", "B", "B", "B", "B", "B", "B", "B", "B", "B", "B", "B", "B", "Mg", "Mg", "Mg", "Mg", "Mg", "Mg", "B", "B", "B", "B", "B", "B", "B", "B", "B", "B", "B", "B", "Mg", "Mg", "Mg", "Mg", "Mg", "Mg", "B", "B", "B", "B", "B", "B", "Tl", "Tl", "Tl", "Tl", "Tl", "Tl", "Tl", "Tl", "Tl", "Tl", "Tl", "Tl", "Tl", "Tl", "Tl", "Tl", "Tl", "Tl", "Tl", "Tl", "Tl", "Tl", "Tl", "Tl", "Tl", "Tl", "Tl", "Tl", "Tl", "Tl", "Tl", "Tl"], "positions_angstrom": [[-1.103, -6.115, 5.5], [-0.092, -3.219, 5.5], [2.544, -9.011, 5.5], [-5.759, -6.115, 5.5], [3.554, -6.115, 5.5], [-2.113, -9.011, 5.5], [1.157, -6.903, 5.688], [2.168, -4.006, 5.688], [-2.489, -4.006, 5.688], [-3.5, -6.903, 5.688], [5.814, -6.903, 5.688], [0.147, -9.799, 5.688], [-1.196, -7.706, 5.85], [-0.186, -4.81, 5.85], [-4.842, -4.81, 5.85], [0.825, -1.913, 5.85], [3.461, -7.706, 5.85], [4.471, -4.81, 5.85], [-0.227, -8.044, 7.472], [0.784, -5.148, 7.472], [-3.873, -5.148, 7.472], [1.794, -2.251, 7.472], [4.43, -8.044, 7.472], [5.44, -5.148, 7.472], [-1.602, -5.939, 7.854], [-0.591, -3.043, 7.854], [2.045, -8.835, 7.854], [-6.258, -5.939, 7.854], [3.055, -5.939, 7.854], [-2.612, -8.835, 7.854], [0.703, -6.743, 8.158], [1.713, -3.846, 8.158], [-2.944, -3.846, 8.158], [-3.954, -6.743, 8.158], [5.359, -6.743, 8.158], [-0.308, -9.639, 8.158], [1.715, -7.095, 9.627], [2.728, -4.197, 9.63], [-1.924, -4.204, 9.64], [-2.936, -7.096, 9.638], [-0.913, -1.309, 9.635], [0.707, -9.995, 9.63], [-0.624, -7.904, 9.933], [0.392, -5.011, 9.929], [-4.262, -5.012, 9.923], [1.407, -2.116, 9.925], [4.036, -7.905, 9.923], [5.043, -5.007, 9.928], [-1.97, -5.807, 10.313], [-0.96, -2.911, 10.307], [1.667, -8.706, 10.291], [-6.632, -5.808, 10.297], [2.68, -5.811, 10.296], [-2.98, -8.707, 10.306], [-0.948, -6.168, 11.84], [0.066, -3.274, 11.834], [2.689, -9.06, 11.79], [-5.607, -6.167, 11.814], [3.699, -6.163, 11.787], [-1.965, -9.061, 11.816], [1.352, -6.965, 12.115], [2.369, -4.068, 12.116], [-2.305, -4.054, 12.105], [-3.305, -6.96, 12.113], [5.984, -6.956, 12.106], [0.322, -9.859, 12.109], [-1.023, -7.766, 12.352], [-0.016, -4.863, 12.347], [-4.715, -4.844, 12.309], [0.965, -1.953, 12.326], [3.605, -7.753, 12.303], [4.631, -4.868, 12.324], [-1.496, -11.076, 14.76], [-6.665, -14.02, 14.781], [-5.134, -11.192, 14.833], [0.413, -14.112, 14.785], [2.023, -11.147, 14.764], [-3.072, -13.966, 14.76], [3.843, -14.186, 14.856], [-1.2, -17.082, 14.783], [-3.256, -11.361, 17.538], [-1.655, -8.474, 17.656], [-6.742, -11.368, 17.725], [-1.358, -14.253, 17.678], [0.235, -11.355, 17.59], [-4.847, -14.255, 17.538], [2.144, -14.259, 17.755], [3.732, -11.36, 17.737], [-1.303, -10.366, 20.483], [-6.388, -13.262, 20.483], [-4.796, -10.366, 20.483], [0.597, -13.262, 20.483], [2.189, -10.366, 20.483], [-2.896, -13.262, 20.483], [4.089, -13.262, 20.483], [-0.996, -16.159, 20.483], [-2.998, -11.331, 23.242], [-1.406, -8.435, 23.242], [-6.491, -11.331, 23.242], [-1.098, -14.228, 23.242], [0.494, -11.331, 23.242], [-4.591, -14.228, 23.242], [2.394, -14.228, 23.242], [3.987, -11.331, 23.242]]}, "work_of_adhesion_is_capped": "The calculated work to part is larger than the metal's own work of cohesion, so the work of adhesion is the latter. The work to part is the interface's, and a margin of under about 0.1 J/m² doesn't settle which would break first.", "run_times": ["search of a film's placings with PET-MAD (104 atoms): 63 s on 16 vCPUs (AMD EPYC).", "r²SCAN+rVV10 relaxation of a slab, 5 runs (32 to 104 atoms): 52 to 188 s each on 16 vCPUs (AMD EPYC, Intel Xeon)."]}